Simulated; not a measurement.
{"formula": "Ba2CoB6O12", "space_group": "R-3", "property": "effective masses", "method": {"name": "r²SCAN+U without spin–orbit coupling or phonons, as the bare bands' conductivity masses, averaged over each edge's carriers at 300 K", "program": "The DFT code and BoltzTraP2 26.3.1"}, "notes": ["A carrier's mass is the harmonic mean over directions.", "The distance to the next band is the least at one k-point, among the states within 0.1 eV of the edge.", "The masses are averaged over magnetic domains.", "A density-of-states mass is that of one band with both spins which would hold as many carriers.", "The moments are held in their order, which a real crystal may have lost at 300 K. Another order, even of nearly the same energy, can halve or double a heavy mass.", "Values are capped at 50 mₑ. A heavier mass is only rough, and the interpolation's noise can make it far too light.", "These masses can depend strongly on the U, and with the same U two codes differed by a quarter in one of our tests. Real carriers in such a crystal may hop as small polarons, which are left out.", "Coordinates of k are in the reciprocal axes of the conventional cell.", "The remaining notes are on the crystal's structure and ground state.", "In our tests on oxides, the gap in r²SCAN with a U missed measured ones by 0.5 eV on average, and was about as often too wide as too narrow.", "r²SCAN+U can choose the wrong magnetic order, or give one to a crystal that really has none."], "caution": "Some of these results are doubtful; see the notes after them.", "values": {"electron_mass_mₑ": "over 50", "electron_masses_by_direction_mₑ": {"in the ab plane": "over 50", "along c": "over 50"}, "electron_density_of_states_mass_mₑ": 21, "effective_density_of_conduction_states_at_300_K_per_cm3": 2.4e+21, "conduction_bottom_at": "near k = (0.11, 0.11, 0.66)", "distance_to_the_next_conduction_band_of_its_spin_eV": 0.84, "distance_to_the_conduction_bottom_of_the_other_spin_eV": 0.99, "hole_mass_mₑ": 13, "hole_masses_by_direction_mₑ": {"in the ab plane": 8.9, "along c": "over 50"}, "hole_density_of_states_mass_mₑ": 6.6, "effective_density_of_valence_states_at_300_K_per_cm3": 4.3e+20, "valence_top_at": "Γ", "distance_to_the_next_valence_band_of_its_spin_eV": 0.06, "distance_to_the_valence_top_of_the_other_spin_eV": 0.36}, "structure": {"cell": {"a": 7.083, "c": 16.633}, "sites": [["Ba", "6c", 0, 0, 0.2105], ["Co", "3a", 0, 0, 0], ["B", "18f", 0.0551, 0.2238, 0.5888], ["O", "18f", 0.0031, 0.7644, 0.0802], ["O", "18f", 0.0522, 0.2149, 0.4107]], "relaxed_in": "r²SCAN+U (U = 2.3 eV on Co)", "starting_structure": "a measured one from the Crystallography Open Database"}, "ground_state": {"method": "r²SCAN+U", "program": "dft", "energy_above_hull_meV_per_atom": 2, "magnetic_order": "ferromagnetic", "kind_of_order_is_decided_in_this_method": false}, "notes_on_the_results": {"notes": ["The conduction band comes within 0.02 eV of its bottom at Γ too.", "Electrons, whose edge lies at a point near k = (0.11, 0.11, 0.66): 180 mₑ in the ab plane and 460 along c, with a harmonic mean of 220. Their band comes within 0.02 eV of that edge at Γ, where the gap counts as direct. Their density-of-states mass, that of one band with both spins which would hold as many carriers as all their valleys do, is 21.1 mₑ. At the edge's own wavevector, the next band of its spin lies 0.91 eV higher. Among the states within 0.1 eV of the edge, that vertical distance falls to about 0.84 eV. The other spin's edge lies about 0.99 eV higher.", "Holes, whose edge lies at Γ: 8.86 mₑ in the ab plane and 77 along c, with a harmonic mean of 12.6. Their density-of-states mass, that of one band with both spins which would hold as many carriers as all their valleys do, is 6.63 mₑ. At the edge's own wavevector, the next band of its spin lies 0.22 eV lower. Among the states within 0.1 eV of the edge, that vertical distance falls to about 0.06 eV. The other spin's edge lies about 0.36 eV lower.", "HSE06 puts the conduction bottom at zone-boundary point k = (0, 0.5, 1), so the electrons' masses may differ from these.", "HSE06 puts the valence top at zone-boundary point k = (0, 0.5, 1), so the holes' masses may differ from these.", "The remaining notes are on the crystal's structure and ground state.", "The magnetic order is undecided, since the lowest states are too close to rank with confidence.", "The gap depends on the order: in r²SCAN+U and on the same k-points, another state, with opposed spins and no net moment, has a gap that is 0.07 eV wider."], "on_the_method": {"known_error": "We have no test on magnets or on bands as narrow as its electrons' and holes', whose masses depend strongly on the functional and the U, and whose real carriers often hop as small polarons."}}, "run_times": {"this_property": ["r²SCAN+U single point with band energies, 5 runs (21 atoms, 180 k-points, spin-polarised): from 49 s to 2.1 min (both of those: bands at 320 k-points) on 16 vCPUs, summing to 6.9 min.", "BoltzTraP2, band interpolation and Boltzmann transport (21 atoms, 4 bands, 335 irreducible k-points): 3 s on 4 vCPUs (AMD EPYC).", "Together these used 1.8 vCPU-hours."]}}